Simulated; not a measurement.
{"formula": "LaAgAu4Ga2", "space_group": "R-3m", "property": "plasma frequency and Fermi velocity", "method": {"name": "r²SCAN", "program": "The DFT code and BoltzTraP2 26.3.1", "known_error": "In our tests on 28 metals, its plasma frequencies missed the measured ones by 13% in the median and were mostly too high, most of all in the magnets Fe and FeSn, at 1.7 and 2.6 times the measured."}, "notes": ["BoltzTraP2 interpolated the bands from 144 irreducible k-points. The sums over the Fermi surface are at 300 K, without spin–orbit coupling. The plasma frequency is Drude's, unscreened. All electrons are taken to have one mean free path λ, which isn't calculated. Correlations that make electrons heavier are left out."], "values": {"plasma_frequency_eV": 4.88, "rms_fermi_velocity_1e5_m_per_s": 7.58, "resistivity_times_mean_free_path_1e-16_ohm_m2": 16.8, "lowest_plasma_frequency_eV": 2.67, "highest_plasma_frequency_eV": 5.67, "resistivity_times_mean_free_path_along_best_axis_1e-16_ohm_m2": 12.8, "resistivity_times_mean_free_path_along_worst_axis_1e-16_ohm_m2": 43.6}, "structure": {"cell": {"a": 4.444, "c": 28.209}, "sites": [["La", "3a", 0, 0, 0], ["Ag", "3b", 0, 0, 0.5], ["Au", "6c", 0, 0, 0.1261], ["Au", "6c", 0, 0, 0.3974], ["Ga", "6c", 0, 0, 0.2405]], "relaxed_in": "r²SCAN", "starting_structure": "a calculated one from the Alexandria database"}, "ground_state": {"method": "r²SCAN", "program": "dft", "energy_above_hull_meV_per_atom": 96, "magnetic_order": "none"}, "notes_on_the_results": {"notes": ["The plasma frequency is 5.67 eV in the ab plane and 2.67 along c, with a root mean square of 4.88. On their own k-mesh, these sums have 0.32 states per eV and atom at the Fermi level.", "The resistivity times λ is 12.8 × 10⁻¹⁶ Ω m² in the ab plane and 43.6 along c, with a harmonic mean of 16.8."]}, "run_times": {"this_property": ["r²SCAN single point with band energies (8 atoms, 338 k-points, bands at 60 k-points): 14 s on 4 vCPUs (AMD EPYC).", "r²SCAN single point with band energies, 2 runs (8 atoms, 338 k-points): 11 s (bands at 320 k-points) and 16 s (bands at 144 k-points) on 16 vCPUs.", "BoltzTraP2, band interpolation and Boltzmann transport, 2 runs (8 atoms, 6 bands): 6 s (60 irreducible k-points) and 6 s (144 irreducible k-points) on 4 vCPUs (AMD EPYC).", "Together these used 8.9 vCPU-minutes."]}}